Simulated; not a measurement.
{"formula": "Y2RuAu", "space_group": "P4/mmm", "property": "optical response and colour of a metal", "method": {"name": "r²SCAN", "program": "dft", "known_error": "In our tests on 21 metals, its reflectance near 633 nm missed the measured one by 4 percentage points in the median, but by 19 to 28 in copper, TiN and AuAl₂, and in an earlier test by 38 in VN."}, "notes": ["The spectrum is that of independent particles, without local fields or spin–orbit coupling. The free electrons' damping isn't calculated, but taken as 0.1 eV. The transitions between bands are smeared by 0.1 eV, and their lifetimes, which would smooth peaks and dips, are left out.", "A reflectance is a flat surface's at normal incidence, and the colour is that of its mirror reflection in daylight. They and ε are means over polarisations. The film is free-standing and has that mean ε, and the sunlight is AM1.5G. The sphere is far smaller than the wavelength, and a value for a range is a mean over photon energy.", "r²SCAN puts the filled d bands of Au too high, so any transitions from them begin too low, in a true metal by some tenths of an eV.", "The lowest plasmon is taken as the first energy at which ε₁ rises through zero with an ε₂ under 2, or under 5 if that zero is sharp. The strongest peak of energy loss can lie far higher. Over 8 eV ε₁ often grazes zero, so the plasmon can be many eV wide, and another zero could have counted. Its energy hasn't been tested against measurement."], "caution": "The crystal's structure or ground state is in some doubt; see the notes after the results.", "structure": {"cell": {"a": 4.921, "c": 3.506}, "sites": [["Y", "2e", 0, 0.5, 0.5], ["Ru", "1a", 0, 0, 0], ["Au", "1c", 0.5, 0.5, 0]], "relaxed_in": "r²SCAN", "starting_structure": "a calculated one from the Alexandria database"}, "values": {"unscreened_plasma_energy_of_free_electrons_eV": 5.68, "least_unscreened_plasma_energy_over_polarisations_eV": 5.54, "polarisation_of_plasmon_and_onset": "none, as they are those of the mean ε", "lowest_plasmon_eV": 11.35, "interband_onset_eV": null, "reflectance_percent": {"450 nm": 47, "550 nm": 46, "633 nm": 54, "650 nm": 55}, "permittivity_at_633_nm": {"ε1": -3.9, "ε2": 13}, "interband_ε2": {"0.5 eV": 41, "0.75 eV": 30, "1 eV": 22, "1.25 eV": 20, "1.5 eV": 16, "2 eV": 12, "3 eV": 11, "5 eV": 7.3}, "plasmonic_quality_−ε1/ε2_at_633_nm": 0.31, "colour_CIELAB": {"L*": 74, "a*": 5, "b*": 1, "C*": 5}, "sunlight_absorbed_by_an_opaque_piece_percent": 40, "daylight_through_a_10_nm_film_percent": 35, "width_of_hyperbolic_range_eV": 0.0, "absorption_of_a_small_sphere_in_water_um2_per_um3": {"400 to 700 nm": 20, "700 to 1350 nm": 6.8}, "mean_interband_ε2_from_800_to_2500_nm": 24}, "ground_state": {"method": "r²SCAN", "program": "dft", "energy_above_hull_meV_per_atom": 67, "magnetic_order": "none"}, "notes_on_the_results": {"notes": ["The free electrons' plasma energy is 5.68 eV (5.7 across c and 5.5 along c). The mean ε₁ first rises through zero at 2.37 eV, but with an ε₂ of 12 that is too damped to count as a plasmon. The lowest zero that is sharp, or has little loss, is the plasmon at 11.35 eV.", "The mean ε₂ of the transitions between bands is already over 1 at 0.3 eV, the lowest energy that is looked at, so no onset is given. A clear window, in which it stays under 1 just above the plasmon, is looked for only where the plasmon lies under 5 eV.", "At 633 nm, depending on the polarisation, it reflects 53% across c and 56% along c, a contrast of 3 points.", "The absorption of a small sphere of it in water has no strong, clear peak between 0.5 and 5 eV, but rises to 60 μm² per μm³ by 5 eV. The sphere's plasmon needs ε₁ near −3.5 and a small ε₂.", "From 4.35 eV to 5.33 eV, ε₁ is negative for one polarisation and positive for another, and that is the widest of several such stretches. But to count as hyperbolic it has to be larger in size than ε₂ in both, and no such range is 0.05 eV wide. Within that stretch it comes nearest at 4.42 eV, where ε is −0.53 + 7.3i across c and 0.54 + 6.5i along c.", "The remaining notes are on the crystal's structure and ground state.", "The crystal lies 67 meV per atom above another structure of this formula, one from Alexandria in space group P4/mmm too but with its atoms arranged differently."]}, "run_times": {"this_property": ["r²SCAN single point with independent-particle optics (4 atoms, 686 k-points, 70 bands, k·p interpolation between the k-points): 50 s on 4 vCPUs (Intel Xeon)."]}}